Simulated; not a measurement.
{"series": "ZrO2 with n Ba on cation sites and n anion vacancies, in a cell of 32 formula units, as a (001) film at -2% strain", "what_changes": "the number n", "about": "These values are gathered from the members' own records, and the series may have further members that aren't given here. A pair of members is compared in the methods that have both. The methods disagree on it if two put it in opposite orders, each by more than any stated margin, and it's otherwise too close to tell if one is within that margin. Signs are counted likewise. A percentage is null where the mean size is within the margin. Agreement between methods doesn't show that they're right.", "quantities": [{"quantity": "the monoclinic (P2₁/c) phase's energy over that of the polar phase in the film's named orientation, in meV per formula unit", "methods_and_checks": ["DFT, from structures that the learned potential PET-MAD proposed. Each semilocal functional has its own relaxations, and any other method is a single point on those of r²SCAN+rVV10. A film is a bulk cell, strained from its own composition's stress-free polar phase. This phase takes its lowest orientation on that plane in r²SCAN+rVV10, while the polar one that it's set against isn't turned. The other methods mostly keep that orientation, which needn't be their lowest. The nearest checks against measurements follow, for r²SCAN+rVV10. The tetragonal phase's energy over the monoclinic's at 0 K, against the heats of that change in hot HfO2 and ZrO2: 28% too high on 2 values (mark 30%); the change is 98% off. This missed our marks. Whether the dopants with which one lab found a high remanent polarisation (Y, La, Sr, Ba, Nd, Sm and Er) favour polar over monoclinic HfO2, at 6.25%, more than those with a low one (Al, Ga, In, Mg, Co and Ni): 42 of 42 pairs go the right way. This met our marks. The order within either group wasn't tested. Which way HfO2's phases move with more Y, Sr, Ba, Mg or Ce, against experiment: 5 of 6 go the right way. This met our marks. The wrong one is Mg's."], "members": [{"member": "n = 0 (Zr32O64)", "r²SCAN+rVV10": -26.5, "r²SCAN": -41.6, "PBEsol": -42.6, "LDA": -28.9, "HSE06": -49.4, "RPA@r²SCAN": -27.8}, {"member": "n = 1 (Zr31BaO63)", "r²SCAN+rVV10": -12.7, "r²SCAN": -26.3, "PBEsol": -26.8, "LDA": -13.5, "HSE06": -33.7}, {"member": "n = 2 (Zr30Ba2O62)", "r²SCAN": -17.0, "PBEsol": -17.6, "LDA": -5.8, "HSE06": -23.4}]}, {"quantity": "the tetragonal (P4₂/nmc) phase's energy over that of the polar phase in the film's named orientation, in meV per formula unit", "methods_and_checks": ["DFT, from structures that the learned potential PET-MAD proposed. Each semilocal functional has its own relaxations, and any other method is a single point on those of r²SCAN+rVV10. A film is a bulk cell, strained from its own composition's stress-free polar phase. This phase takes its lowest orientation on that plane in r²SCAN+rVV10, while the polar one that it's set against isn't turned. The other methods mostly keep that orientation, which needn't be their lowest. The nearest checks against measurements follow, for r²SCAN+rVV10. The tetragonal phase's energy over the monoclinic's at 0 K, against the heats of that change in hot HfO2 and ZrO2: 28% too high on 2 values (mark 30%); the change is 98% off. This missed our marks. Whether the dopants with which one lab found a high remanent polarisation (Y, La, Sr, Ba, Nd, Sm and Er) favour polar over monoclinic HfO2, at 6.25%, more than those with a low one (Al, Ga, In, Mg, Co and Ni): 42 of 42 pairs go the right way. This met our marks. The order within either group wasn't tested. Which way HfO2's phases move with more Y, Sr, Ba, Mg or Ce, against experiment: 5 of 6 go the right way. This met our marks. The wrong one is Mg's."], "members": [{"member": "n = 0 (Zr32O64)", "r²SCAN+rVV10": 18.0, "r²SCAN": 23.3, "PBEsol": 15.4, "LDA": -4.6, "HSE06": 22.2, "RPA@r²SCAN": 14.2}, {"member": "n = 1 (Zr31BaO63)", "r²SCAN+rVV10": 26.8, "r²SCAN": 29.0, "PBEsol": 22.8, "LDA": 9.2, "HSE06": 27.6}, {"member": "n = 2 (Zr30Ba2O62)", "note": "Its own record lists a doubt. The cell that is listed as tetragonal is so only on average. It has distorted with the cell's own period, and only 49% of the Hf and Zr that could have eight bonds keep them. An undistorted tetragonal phase would lie higher.", "r²SCAN": -5.1, "PBEsol": -8.0, "LDA": -18.6, "HSE06": -9.7}]}, {"quantity": "the best-oriented polar phase's energy over that of the polar phase in the film's named orientation, in meV per formula unit", "methods_and_checks": ["DFT, from structures that the learned potential PET-MAD proposed. Each semilocal functional has its own relaxations, and any other method is a single point on those of r²SCAN+rVV10. A film is a bulk cell, strained from its own composition's stress-free polar phase. This phase takes its lowest orientation on that plane in r²SCAN+rVV10, while the polar one that it's set against isn't turned. The other methods mostly keep that orientation, which needn't be their lowest. The nearest checks against measurements follow, for r²SCAN+rVV10. The tetragonal phase's energy over the monoclinic's at 0 K, against the heats of that change in hot HfO2 and ZrO2: 28% too high on 2 values (mark 30%); the change is 98% off. This missed our marks. Whether the dopants with which one lab found a high remanent polarisation (Y, La, Sr, Ba, Nd, Sm and Er) favour polar over monoclinic HfO2, at 6.25%, more than those with a low one (Al, Ga, In, Mg, Co and Ni): 42 of 42 pairs go the right way. This met our marks. The order within either group wasn't tested. Which way HfO2's phases move with more Y, Sr, Ba, Mg or Ce, against experiment: 5 of 6 go the right way. This met our marks. The wrong one is Mg's."], "members": [{"member": "n = 0 (Zr32O64)", "r²SCAN+rVV10": -23.3, "r²SCAN": -21.9, "PBEsol": -22.2, "LDA": -24.1, "HSE06": -19.8, "RPA@r²SCAN": -14.3}, {"member": "n = 1 (Zr31BaO63)", "r²SCAN+rVV10": -22.4, "r²SCAN": -21.0, "PBEsol": -21.9, "LDA": -23.3, "HSE06": -20.3}, {"member": "n = 2 (Zr30Ba2O62)", "r²SCAN+rVV10": -21.9, "r²SCAN": -21.0, "PBEsol": -21.4, "LDA": -22.6, "HSE06": -20.9}], "agreement": {"margin": 2.0, "all methods": {"on_each_member's_sign": {"agree": 3, "disagree": 0}, "on_each_pair's_order": {"agree": 0, "disagree": 0, "too_close_to_tell": 3}}, "r²SCAN against r²SCAN+rVV10": {"on_each_member's_sign": {"agree": 3, "disagree": 0}, "on_each_pair's_order": {"agree": 0, "disagree": 0, "too_close_to_tell": 3}, "mean_difference": 1.23, "mean_absolute_difference_as_percent_of_the_mean_size": 5.5, "mean_absolute_difference_in_changes_between_members_as_percent_of_their_mean_size": null}, "PBEsol against r²SCAN+rVV10": {"on_each_member's_sign": {"agree": 3, "disagree": 0}, "on_each_pair's_order": {"agree": 0, "disagree": 0, "too_close_to_tell": 3}, "mean_difference": 0.7, "mean_absolute_difference_as_percent_of_the_mean_size": 3.1, "mean_absolute_difference_in_changes_between_members_as_percent_of_their_mean_size": null}, "LDA against r²SCAN+rVV10": {"on_each_member's_sign": {"agree": 3, "disagree": 0}, "on_each_pair's_order": {"agree": 0, "disagree": 0, "too_close_to_tell": 3}, "mean_difference": -0.8, "mean_absolute_difference_as_percent_of_the_mean_size": 3.6, "mean_absolute_difference_in_changes_between_members_as_percent_of_their_mean_size": null}, "HSE06 against r²SCAN+rVV10": {"on_each_member's_sign": {"agree": 3, "disagree": 0}, "on_each_pair's_order": {"agree": 0, "disagree": 0, "too_close_to_tell": 3}, "mean_difference": 2.2, "mean_absolute_difference_as_percent_of_the_mean_size": 9.8, "mean_absolute_difference_in_changes_between_members_as_percent_of_their_mean_size": null}}}, {"quantity": "the polar phase's gap, in eV", "methods_and_checks": ["DFT, from structures that the learned potential PET-MAD proposed. Each semilocal functional has its own relaxations, and any other method is a single point on those of r²SCAN+rVV10. A film is a bulk cell, strained from its own composition's stress-free polar phase. The gap counts a defect's level. The nearest checks against measurements follow. The HSE06 gap, against a film of Hf0.5Zr0.5O2: 6% too high on 1 value (mark 10%). This met our marks."], "members": [{"member": "n = 0 (Zr32O64)", "r²SCAN+rVV10": 4.37, "r²SCAN": 4.37, "PBEsol": 3.82, "LDA": 3.86, "HSE06": 5.49, "G₀W₀@r²SCAN": 5.78}, {"member": "n = 1 (Zr31BaO63)", "r²SCAN+rVV10": 4.26, "r²SCAN": 4.27, "PBEsol": 3.73, "LDA": 3.73, "HSE06": 5.36}, {"member": "n = 2 (Zr30Ba2O62)", "r²SCAN+rVV10": 4.15, "r²SCAN": 4.19, "PBEsol": 3.65, "LDA": 3.64, "HSE06": 5.24}], "agreement": {"margin": 0.03, "all methods": {"on_each_member's_sign": {"agree": 3, "disagree": 0}, "on_each_pair's_order": {"agree": 3, "disagree": 0}}, "r²SCAN against r²SCAN+rVV10": {"on_each_member's_sign": {"agree": 3, "disagree": 0}, "on_each_pair's_order": {"agree": 3, "disagree": 0}, "mean_difference": 0.0167, "mean_absolute_difference_as_percent_of_the_mean_size": 0.4, "mean_absolute_difference_in_changes_between_members_as_percent_of_their_mean_size": 18.2}, "PBEsol against r²SCAN+rVV10": {"on_each_member's_sign": {"agree": 3, "disagree": 0}, "on_each_pair's_order": {"agree": 3, "disagree": 0}, "mean_difference": -0.527, "mean_absolute_difference_as_percent_of_the_mean_size": 12.4, "mean_absolute_difference_in_changes_between_members_as_percent_of_their_mean_size": 22.7}, "LDA against r²SCAN+rVV10": {"on_each_member's_sign": {"agree": 3, "disagree": 0}, "on_each_pair's_order": {"agree": 3, "disagree": 0}, "mean_difference": -0.517, "mean_absolute_difference_as_percent_of_the_mean_size": 12.1, "mean_absolute_difference_in_changes_between_members_as_percent_of_their_mean_size": 9.1}, "HSE06 against r²SCAN+rVV10": {"on_each_member's_sign": {"agree": 3, "disagree": 0}, "on_each_pair's_order": {"agree": 3, "disagree": 0}, "mean_difference": 1.1, "mean_absolute_difference_as_percent_of_the_mean_size": 25.9, "mean_absolute_difference_in_changes_between_members_as_percent_of_their_mean_size": 13.6}}}, {"quantity": "the barrier to uniform reversal across the cation planes, in meV per formula unit", "methods_and_checks": ["DFT, from structures that the learned potential PET-MAD proposed. Each semilocal functional has its own relaxations, and any other method is a single point on those of r²SCAN+rVV10. A film is a bulk cell, strained from its own composition's stress-free polar phase. A barrier is its top over the starting state, so it leaves out the larger climb from any lower structure on the way. Barriers have no measured values. The nearest checks against measurements follow, for r²SCAN+rVV10. The steepest slope of a uniform reversal's energy against its polarisation, on the route where it's least, against the coercive fields along c of (111) HfO2 films with Ce, Y or Zr: 7.7 times as large on 5 values (mark 50%). This missed our marks. Films switch by nuclei and moving walls."], "members": [{"member": "n = 0 (Zr32O64)", "note": "Its own record lists a doubt. In LDA the band across the cation planes settled on another way than in r²SCAN+rVV10, so its top (114.5 meV per formula unit) isn't counted as this route's barrier.", "r²SCAN+rVV10": 123.2, "r²SCAN": 132.4, "PBEsol": 130.0, "HSE06": 152.2, "RPA@r²SCAN": 143.8}, {"member": "n = 1 (Zr31BaO63)", "r²SCAN+rVV10": 110.7, "r²SCAN": 119.9, "PBEsol": 112.0, "LDA": 112.5, "HSE06": 135.0}, {"member": "n = 2 (Zr30Ba2O62)", "r²SCAN+rVV10": 103.1, "r²SCAN": 108.7, "PBEsol": 104.8, "LDA": 109.0, "HSE06": 120.2}], "agreement": {"margin": 2.0, "all methods": {"on_each_member's_sign": {"agree": 3, "disagree": 0}, "on_each_pair's_order": {"agree": 3, "disagree": 0}}, "r²SCAN against r²SCAN+rVV10": {"on_each_member's_sign": {"agree": 3, "disagree": 0}, "on_each_pair's_order": {"agree": 3, "disagree": 0}, "mean_difference": 8.0, "mean_absolute_difference_as_percent_of_the_mean_size": 7.1, "mean_absolute_difference_in_changes_between_members_as_percent_of_their_mean_size": 17.9}, "PBEsol against r²SCAN+rVV10": {"on_each_member's_sign": {"agree": 3, "disagree": 0}, "on_each_pair's_order": {"agree": 3, "disagree": 0}, "mean_difference": 3.27, "mean_absolute_difference_as_percent_of_the_mean_size": 2.9, "mean_absolute_difference_in_changes_between_members_as_percent_of_their_mean_size": 27.4}, "HSE06 against r²SCAN+rVV10": {"on_each_member's_sign": {"agree": 3, "disagree": 0}, "on_each_pair's_order": {"agree": 3, "disagree": 0}, "mean_difference": 23.5, "mean_absolute_difference_as_percent_of_the_mean_size": 20.9, "mean_absolute_difference_in_changes_between_members_as_percent_of_their_mean_size": 59.2}, "LDA against r²SCAN+rVV10": {"on_each_member's_sign": {"agree": 2, "disagree": 0}, "on_each_pair's_order": {"agree": 1, "disagree": 0}, "mean_difference": 3.85, "mean_absolute_difference_as_percent_of_the_mean_size": 3.6, "mean_absolute_difference_in_changes_between_members_as_percent_of_their_mean_size": 53.9}}}, {"quantity": "the barrier on the lowest free path found, in meV per formula unit", "methods_and_checks": ["DFT, from structures that the learned potential PET-MAD proposed. Each semilocal functional has its own relaxations, and any other method is a single point on those of r²SCAN+rVV10. A film is a bulk cell, strained from its own composition's stress-free polar phase. A barrier is its top over the starting state, so it leaves out the larger climb from any lower structure on the way. On a free path the rows of atoms needn't reverse in step, so its barrier depends on the cell's size. The main method is r²SCAN+rVV10. The other methods have only the saddle that is highest in the main one. Barriers have no measured values. The nearest checks against measurements follow, for r²SCAN+rVV10. The steepest slope of a uniform reversal's energy against its polarisation, on the route where it's least, against the coercive fields along c of (111) HfO2 films with Ce, Y or Zr: 7.7 times as large on 5 values (mark 50%). This missed our marks. Films switch by nuclei and moving walls."], "members": [{"member": "n = 0 (Zr32O64)", "note": "Its own record lists a doubt. In PET-MAD the free path passes through a structure 31 meV per formula unit below both polar states. The barrier that is given counts from the start, and the climb out of that structure is larger.", "r²SCAN+rVV10": 27.7, "r²SCAN": 27.8, "PBEsol": 25.8, "LDA": 29.5, "HSE06": 31.3}, {"member": "n = 1 (Zr31BaO63)", "note": "Not every route had a reversed state to search towards. Its own record lists a doubt. In PET-MAD the free path passes through a structure 28 meV per formula unit below both polar states. The barrier that is given counts from the start, and the climb out of that structure is larger.", "r²SCAN+rVV10": 25.7, "r²SCAN": 26.2, "PBEsol": 24.9, "LDA": 27.5, "HSE06": 29.1}, {"member": "n = 2 (Zr30Ba2O62)", "note": "Not every route had a reversed state to search towards. Its own record lists a doubt. In PET-MAD the free path passes through a structure 35 meV per formula unit below both polar states. The barrier that is given counts from the start, and the climb out of that structure is larger.", "r²SCAN+rVV10": 10.1, "r²SCAN": 11.1, "PBEsol": 10.5, "LDA": 11.1, "HSE06": 12.8}], "agreement": {"margin": 2.0, "all methods": {"on_each_member's_sign": {"agree": 3, "disagree": 0}, "on_each_pair's_order": {"agree": 2, "disagree": 0, "too_close_to_tell": 1}}, "r²SCAN against r²SCAN+rVV10": {"on_each_member's_sign": {"agree": 3, "disagree": 0}, "on_each_pair's_order": {"agree": 2, "disagree": 0, "too_close_to_tell": 1}, "mean_difference": 0.533, "mean_absolute_difference_as_percent_of_the_mean_size": 2.5, "mean_absolute_difference_in_changes_between_members_as_percent_of_their_mean_size": 5.1}, "PBEsol against r²SCAN+rVV10": {"on_each_member's_sign": {"agree": 3, "disagree": 0}, "on_each_pair's_order": {"agree": 2, "disagree": 0, "too_close_to_tell": 1}, "mean_difference": -0.767, "mean_absolute_difference_as_percent_of_the_mean_size": 4.9, "mean_absolute_difference_in_changes_between_members_as_percent_of_their_mean_size": 13.1}, "LDA against r²SCAN+rVV10": {"on_each_member's_sign": {"agree": 3, "disagree": 0}, "on_each_pair's_order": {"agree": 2, "disagree": 0, "too_close_to_tell": 1}, "mean_difference": 1.53, "mean_absolute_difference_as_percent_of_the_mean_size": 7.2, "mean_absolute_difference_in_changes_between_members_as_percent_of_their_mean_size": 4.5}, "HSE06 against r²SCAN+rVV10": {"on_each_member's_sign": {"agree": 3, "disagree": 0}, "on_each_pair's_order": {"agree": 2, "disagree": 0, "too_close_to_tell": 1}, "mean_difference": 3.23, "mean_absolute_difference_as_percent_of_the_mean_size": 15.3, "mean_absolute_difference_in_changes_between_members_as_percent_of_their_mean_size": 5.1}}}, {"quantity": "the polarisation that reverses across the cation planes, in μC/cm²", "methods_and_checks": ["DFT, from structures that the learned potential PET-MAD proposed. Each semilocal functional has its own relaxations, and any other method is a single point on those of r²SCAN+rVV10. A film is a bulk cell, strained from its own composition's stress-free polar phase. The nearest checks against measurements follow, for r²SCAN+rVV10. The polarisation by the tetragonal route, against spontaneous ones inferred from Y-doped HfO2 films: 12% off on 3 values (mark 20%). This met our marks. That polarisation, against √3 times the remanent one of (111) HfO2 films with Ce, Y or Zr: 2.1 times as large on 5 values (mark 20%); the changes are 46% off; 2 of 2 go the right way. This missed our marks. A remanent value counts only the part of a film that is polar and switches."], "members": [{"member": "n = 0 (Zr32O64)", "r²SCAN+rVV10": 64.4, "r²SCAN": 65.3, "PBEsol": 64.7, "LDA": 65.6}, {"member": "n = 1 (Zr31BaO63)", "r²SCAN+rVV10": 60.9, "r²SCAN": 62.1, "PBEsol": 61.5, "LDA": 62.4}, {"member": "n = 2 (Zr30Ba2O62)", "r²SCAN+rVV10": 56.8, "r²SCAN": 58.3, "PBEsol": 57.9, "LDA": 58.5}], "agreement": {"margin": 0.3, "all methods": {"on_each_member's_sign": {"agree": 3, "disagree": 0}, "on_each_pair's_order": {"agree": 3, "disagree": 0}}, "r²SCAN against r²SCAN+rVV10": {"on_each_member's_sign": {"agree": 3, "disagree": 0}, "on_each_pair's_order": {"agree": 3, "disagree": 0}, "mean_difference": 1.2, "mean_absolute_difference_as_percent_of_the_mean_size": 2.0, "mean_absolute_difference_in_changes_between_members_as_percent_of_their_mean_size": 7.9}, "PBEsol against r²SCAN+rVV10": {"on_each_member's_sign": {"agree": 3, "disagree": 0}, "on_each_pair's_order": {"agree": 3, "disagree": 0}, "mean_difference": 0.667, "mean_absolute_difference_as_percent_of_the_mean_size": 1.1, "mean_absolute_difference_in_changes_between_members_as_percent_of_their_mean_size": 10.5}, "LDA against r²SCAN+rVV10": {"on_each_member's_sign": {"agree": 3, "disagree": 0}, "on_each_pair's_order": {"agree": 3, "disagree": 0}, "mean_difference": 1.47, "mean_absolute_difference_as_percent_of_the_mean_size": 2.4, "mean_absolute_difference_in_changes_between_members_as_percent_of_their_mean_size": 6.6}}}]}